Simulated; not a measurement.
{"formula": "Na2Mg3SnAs4", "space_group": "Cm", "property": "effective masses", "method": {"name": "r²SCAN+rVV10 without spin–orbit coupling or phonons, as the bare bands' conductivity masses, averaged over each edge's carriers at 300 K", "program": "The DFT code and BoltzTraP2 26.3.1", "known_error": "Our tests don't cover masses that fail their checks, or that are from a gap under 0.1 eV."}, "notes": ["The remaining notes are on the crystal's structure and ground state.", "The ground state's two gaps alone don't show whether spin–orbit coupling has inverted the bands."], "caution": "Some of these results are doubtful; see the notes after them.", "values": {"electron_mass_mₑ": null, "hole_mass_mₑ": null}, "structure": {"cell": {"a": 16.443, "b": 4.339, "c": 7.544, "beta": 117.13}, "sites": [["Na", "2a", 0, 0, 0], ["Na", "2a", 0.4915, 0, 0.4863], ["Mg", "2a", 0.1606, 0, 0.8122], ["Mg", "2a", 0.2936, 0, 0.6114], ["Mg", "2a", 0.6608, 0, 0.3359], ["Sn", "2a", 0.8018, 0, 0.1446], ["As", "2a", 0.1118, 0, 0.44], ["As", "2a", 0.3585, 0, 0.0164], ["As", "2a", 0.6218, 0, 0.9543], ["As", "2a", 0.8609, 0, 0.5289]], "relaxed_in": "r²SCAN+rVV10", "starting_structure": "a calculated one, made by putting other elements into a structure from the Materials Project or the Crystallography Open Database and relaxing it with the learned potential PET-OMat"}, "ground_state": {"method": "r²SCAN+rVV10", "program": "dft", "energy_above_hull_meV_per_atom": 0, "magnetic_order": "none"}, "notes_on_the_results": {"notes": ["Carrier masses, by BoltzTraP2 on the DFT code's bands in r²SCAN+rVV10 without spin–orbit coupling, whose gap is 0.08 eV. They are averaged over the carriers in all of a band edge's valleys at 300 K, with one relaxation time. Below, k is in the reciprocal axes of the conventional cell. The figures in these notes are only a guide, and aren't given as values.", "Electrons, whose edge lies at Γ: 0.11 mₑ along b, 0.17 at 3° from c and 0.59 at 3° from the normal to the bc plane, with a harmonic mean of 0.18. Their density-of-states mass, with all bands and valleys, is 0.18 mₑ. At the edge's own wavevector, the next band lies 1.79 eV higher. Among the states within 0.1 eV of the edge, that vertical distance falls to about 1.72 eV.", "Holes, whose edge lies at a point near k = (0.02, 0.09, −0.04): 0.52 mₑ at 5° from the normal to the bc plane, 1.26 along b and 2.02 at 5° from c, with a harmonic mean of 0.93. Their density-of-states mass, with all bands and valleys, is 1.89 mₑ. At the edge's own wavevector, the next band lies 0.14 eV lower. Among the states within 0.1 eV of the edge, that vertical distance falls to zero.", "With a gap under 0.1 eV the masses are unsure, since a slight error in the levels could close it, or change a light mass greatly.", "The remaining notes are on the crystal's structure and ground state.", "In r²SCAN+rVV10, a gap as narrow as this crystal's is often half the real one, or less."]}, "run_times": {"this_property": ["r²SCAN+rVV10 single point with band energies, 5 runs (10 atoms, 96 k-points): from 15 s (bands at 72 k-points) to 34 s (bands at 320 k-points) on 16 vCPUs (Intel Xeon), summing to 2.2 min.", "r²SCAN+rVV10 single point with band energies, 2 runs (10 atoms, 96 k-points): 23 s (bands at 1 k-point) and 32 s (bands at 22 k-points) on 4 vCPUs (Intel Xeon).", "BoltzTraP2, band interpolation and Boltzmann transport (10 atoms, 4 bands, 599 irreducible k-points): 22 s on 4 vCPUs (AMD EPYC).", "Together these used 40 vCPU-minutes."]}}